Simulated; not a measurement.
{"reaction": "Ti(C5Me5)(NMe2)3 → Ti(C5Me5)(NMe2)2 + NMe2", "what": "Loss of NMe2 from tris(dimethylamido)(pentamethylcyclopentadienyl)titanium as a radical, in the gas", "ligands": {"C5Me5": "pentamethylcyclopentadienyl", "NMe2": "dimethylamido"}, "about": "Each species is calculated as one uncharged molecule in vacuum, in its lowest form found, whatever its form in a real solid, liquid or vapour. Molecules are chosen to fill series, and some have never been made.", "series": ["Loss of X from Ti(C5Me5)X3 as a radical, in the gas", "Loss of NMe2 from Ti(NMe2)3Z as a radical, in the gas"], "method": {"program": "The DFT code, in Gaussian basis sets, with all electrons and scalar relativity (X2C).", "structures": "Shapes, conformers and spins were searched with the learned potential OrbMol-v2. The lowest few of each spin were then relaxed in PBE0-D3(BJ), which also gave the harmonic vibrations. That used x2c-TZVPPall on C and H, and the energies' basis on other atoms.", "energies": "Single points on those structures, each with a search for lower electronic states, in x2c-TZVPPall (quadruple zeta from K on) with added diffuse functions, and with no counterpoise correction. Open shells are unrestricted, and so is a singlet where that lowers it. Each species has the spin that is lowest in ωB97M-V, which is the main method. ωB97M(2) is a double hybrid. Its second-order term can fail badly for a partly filled d shell, above all in the first row.", "thermal_terms": "An ideal gas at 1 bar, of rigid rotors with PBE0-D3(BJ)'s unscaled harmonic vibrations. The entropy of modes under about 100 cm⁻¹ is damped by Grimme's formula. Only one conformer counts, so entropies and free energies of floppy molecules are rough. All the methods share these terms, and the spin–orbit shift.", "charges_and_bond_orders": "Intrinsic charges and spin populations come from the DFT code's own form of intrinsic atomic orbitals, and bond orders are Wiberg–Mayer indices in similar orbitals.", "spin_orbit_coupling": "Only degenerate radicals' first-order lowering is counted, from their PBE0 orbitals, or for a free atom from the DFT code's built-in PBE atom."}, "check_against_measurements": "This reaction counts as unchecked, as the check had too few cases like it. On 30 measured transition metals' bond enthalpies (nearly all to F, Cl or methyl, and none of them to Zr or Hf), ωB97M-V is off by a mean of 18 kJ/mol (4.8%), and passes the marks that were set beforehand.", "check_of_the_search": "Of 139 random reactions that were searched again, with 2.5 times the effort and other random starts, 0 of 263 species and 2 of 32 saddles came out over 4 kJ/mol lower. The largest fall in a barrier was 41 kJ/mol (13%). The reaction enthalpies moved by a mean of 0.1 kJ/mol (0.04%). That leaves out 1 whose repeat hadn't ended.", "products_less_reactants": {"enthalpy_at_298_K_kJ_per_mol": {"ωB97M-V": 252.4, "PBE0-D3(BJ)": 248.0, "r²SCAN-D4": 262.8, "ωB97M(2)": 285.2}, "agreement": "The 4 values agree on its sign. They span 37 kJ/mol, or 15% of ωB97M-V's.", "its_parts_kJ_per_mol": {"ωB97M-V electronic energy": 265.7, "spin–orbit shift": 0.0, "PBE0-D3(BJ) zero-point energy": -17.4, "heating to 298 K": 4.0}, "PBE0-D3(BJ)_entropy_at_298_K_J_per_mol_K": 219, "ωB97M-V_Gibbs_energy_at_1_bar_kJ_per_mol": {"298 K": 187, "500 K": 144, "700 K": 103}, "D3(BJ)_dispersion's_part_of_PBE0's_value_kJ_per_mol": 36.6}, "the_broken_bond_in_PBE0-D3(BJ)": {"ligand": "NMe2", "distances_Å": {"Ti–N": 1.932}, "bond_order": 0.91, "relaxed_force_constant_N_per_m": 257, "ligand's_intrinsic_charge_e": -0.35, "ligand's_Bader_charge_e": -0.54, "electronic_energy_to_part_the_unrelaxed_fragments_kJ_per_mol": 316, "their_relaxation_afterwards_kJ_per_mol": {"the rest": -53, "the ligand": -1}}, "ceilings_on_the_rate": {"method": "A rough ceiling, as no path was searched: the equilibrium constant, times the rate at which the two products would rejoin if every collision of hard spheres 5 Å across did so, and at most kT/h. A barrier to rejoining, a change of spin or the need to line up makes the real rate lower, perhaps by powers of ten. It's the forward rate alone, in the high-pressure limit, so a small molecule at a reactor's pressure can be far slower, and a surface far faster. The rates aren't checked against measurements, and an error of 10 kJ/mol changes one 8-fold at 300 °C. The methods share their entropies, whose error can be tenfold too, and isn't in the spread.", "200 °C": {"log10_of_the_rate_per_s": {"ωB97M-V": -6.8, "PBE0-D3(BJ)": -6.3, "r²SCAN-D4": -7.9, "ωB97M(2)": -10.4}, "spread_across_methods_in_powers_of_ten": 4.1, "in_ωB97M-V": {"set_by": "the products' parting", "ΔH_kJ_per_mol": 251, "log10_of_the_prefactor_of_exp(−ΔH/RT)_per_s": 20.9}}, "300 °C": {"log10_of_the_rate_per_s": {"ωB97M-V": -2.0, "PBE0-D3(BJ)": -1.6, "r²SCAN-D4": -3.0, "ωB97M(2)": -5.0}, "spread_across_methods_in_powers_of_ten": 3.4, "in_ωB97M-V": {"set_by": "the products' parting", "ΔH_kJ_per_mol": 250, "log10_of_the_prefactor_of_exp(−ΔH/RT)_per_s": 20.8}}, "400 °C": {"log10_of_the_rate_per_s": {"ωB97M-V": 1.3, "PBE0-D3(BJ)": 1.6, "r²SCAN-D4": 0.5, "ωB97M(2)": -1.3}, "spread_across_methods_in_powers_of_ten": 2.9, "in_ωB97M-V": {"set_by": "the products' parting", "ΔH_kJ_per_mol": 249, "log10_of_the_prefactor_of_exp(−ΔH/RT)_per_s": 20.6}}}, "species": [{"species": "Ti(C5Me5)(NMe2)3", "name": "tris(dimethylamido)(pentamethylcyclopentadienyl)titanium", "formula": "C16H33N3Ti", "spin": "singlet", "starts_relaxed": {"by the learned potential": 32, "by DFT, until clearly higher": 1}, "in_PBE0-D3(BJ)": {"bonds_to_the_centre": [{"ligand": "C5Me5", "count": 1, "binds": "by 5 of its 5 possible donor atoms", "distances_Å": {"Ti–C": [2.387, 2.413, 2.422, 2.448, 2.459]}, "sum_of_those_bonds'_orders": 0.99, "ligand's_intrinsic_charge_e": -0.35}, {"ligand": "NMe2", "count": 3, "distances_Å": {"Ti–N": 1.924}, "bond_order": 0.97, "relaxed_force_constant_N_per_m": 274, "ligand's_intrinsic_charge_e": -0.3}], "angles_degrees": {"C5Me5–Ti–N": [115, 118, 119], "N–Ti–N": [100, 101, 102]}, "centre's_charge_e": {"intrinsic": 1.3, "Bader": 2.04}, "dipole_moment_D": 0.92, "highest_filled_level_eV": -5.13, "orbital_gap_eV": 4.41, "zero_point_energy_kJ_per_mol": 1231.6, "entropy_at_298_K_J_per_mol_K": 723, "strongest_harmonic_infrared_bands_[cm⁻¹,km/mol]": [[991, 305], [2957, 308], [2969, 462], [2989, 200], [3037, 164]], "atoms_Å": "Ti 0.000 0.000 0.000; C 0.751 -3.116 1.500; C 0.211 -2.421 0.294; C -1.163 -2.121 0.126; C -2.214 -2.437 1.132; C -1.338 -1.592 -1.172; C -2.616 -1.203 -1.837; C -0.074 -1.586 -1.817; C 0.138 -1.257 -3.254; C 0.882 -2.103 -0.919; C 2.311 -2.366 -1.265; H 0.768 -2.477 2.387; H 0.131 -3.983 1.742; H 1.765 -3.482 1.339; H -2.328 -3.520 1.236; H -1.965 -2.038 2.117; H -3.184 -2.034 0.847; H -2.839 -1.884 -2.665; H -3.461 -1.241 -1.150; H -2.566 -0.195 -2.256; H 1.187 -1.074 -3.482; H -0.195 -2.086 -3.888; H -0.427 -0.373 -3.549; H 2.889 -1.448 -1.394; H 2.378 -2.930 -2.198; H 2.809 -2.955 -0.495; C 2.769 -0.469 1.376; N 1.695 0.325 0.851; C 2.009 1.726 1.055; H 2.895 -0.303 2.458; H 3.729 -0.204 0.907; H 2.602 -1.528 1.222; H 2.929 2.008 0.524; H 1.203 2.371 0.711; H 2.179 1.938 2.121; C -2.622 0.799 1.138; N -1.206 0.656 1.345; C -0.859 0.995 2.701; H -2.907 0.534 0.120; H -2.940 1.839 1.304; H -3.210 0.176 1.828; H 0.208 0.874 2.870; H -1.392 0.357 3.423; H -1.133 2.035 2.937; C 1.065 1.622 -2.205; N -0.022 1.448 -1.279; C -0.900 2.583 -1.301; H 0.721 1.728 -3.245; H 1.642 2.529 -1.967; H 1.757 0.779 -2.165; H -1.341 2.739 -2.299; H -1.715 2.469 -0.589; H -0.365 3.514 -1.047"}}, {"species": "Ti(C5Me5)(NMe2)2", "name": "bis(dimethylamido)(pentamethylcyclopentadienyl)titanium", "formula": "C14H27N2Ti", "spin": "doublet", "⟨S²⟩_in_ωB97M-V": 0.754, "starts_relaxed": {"by the learned potential": 32, "by DFT, until clearly higher": 2}, "in_PBE0-D3(BJ)": {"bonds_to_the_centre": [{"ligand": "C5Me5", "count": 1, "binds": "by 5 of its 5 possible donor atoms", "distances_Å": {"Ti–C": [2.331, 2.346, 2.354, 2.379, 2.407]}, "sum_of_those_bonds'_orders": 1.05, "ligand's_intrinsic_charge_e": -0.4}, {"ligand": "NMe2", "count": 1, "distances_Å": {"Ti–N": 1.91}, "bond_order": 0.89, "relaxed_force_constant_N_per_m": 279, "ligand's_intrinsic_charge_e": -0.36}, {"ligand": "NMe2", "count": 1, "distances_Å": {"Ti–N": 1.944}, "bond_order": 0.91, "relaxed_force_constant_N_per_m": 274, "ligand's_intrinsic_charge_e": -0.38}], "angles_degrees": {"C5Me5–Ti–N": [123, 124], "N–Ti–N": [112]}, "centre's_charge_e": {"intrinsic": 1.14, "Bader": 1.71}, "centre's_intrinsic_spin_population": 1.06, "dipole_moment_D": 0.92, "highest_filled_level_eV": -4.6, "orbital_gap_eV": 4.01, "zero_point_energy_kJ_per_mol": 1011.5, "entropy_at_298_K_J_per_mol_K": 662, "strongest_harmonic_infrared_bands_[cm⁻¹,km/mol]": [[998, 140], [2958, 439], [2982, 234], [2990, 109], [3040, 121]], "atoms_Å": "Ti 0.000 0.000 0.000; C -2.300 2.438 -0.628; C -2.113 0.998 -0.287; C -2.008 -0.074 -1.210; C -2.066 0.054 -2.693; C -1.891 -1.278 -0.471; C -1.826 -2.662 -1.026; C -1.981 -0.951 0.912; C -1.999 -1.956 2.015; C -2.132 0.451 1.023; C -2.364 1.249 2.262; H -1.796 2.702 -1.560; H -3.360 2.682 -0.756; H -1.910 3.090 0.156; H -1.558 0.954 -3.043; H -3.104 0.109 -3.037; H -1.603 -0.797 -3.191; H -2.826 -3.097 -1.129; H -1.363 -2.680 -2.014; H -1.249 -3.325 -0.380; H -1.942 -1.486 2.995; H -2.921 -2.545 1.987; H -1.163 -2.654 1.941; H -3.344 1.734 2.225; H -1.619 2.036 2.400; H -2.351 0.624 3.155; C 1.723 1.281 -1.479; N 1.054 0.009 -1.593; C 1.281 -0.646 -2.841; H 2.820 1.188 -1.477; H 1.465 1.773 -0.520; H 1.444 1.986 -2.276; H 0.748 -1.598 -2.870; H 2.349 -0.862 -2.997; H 0.949 -0.044 -3.701; C 2.519 -0.443 1.409; N 1.105 -0.193 1.587; C 0.796 -0.172 2.990; H 2.783 -0.483 0.351; H 2.815 -1.403 1.858; H 3.132 0.335 1.889; H 1.021 -1.136 3.473; H -0.254 0.051 3.162; H 1.388 0.591 3.520"}}, {"species": "NMe2", "name": "dimethylaminyl radical", "formula": "C2H6N", "smiles": "C[N]C", "spin": "doublet", "⟨S²⟩_in_ωB97M-V": 0.754}], "run_times": ["search over shapes, conformers and spins, with the learned potential OrbMol-v2, 3 runs (9 to 53 atoms): 11 to 956 s each on 4 vCPUs (AMD EPYC, Intel Xeon).", "PBE0-D3(BJ) relaxations and vibrations, in the DFT code (53 atoms): 731 s on 32 vCPUs (AMD EPYC).", "single points in four functionals, with PBE0's charges and bond orders, in the DFT code (53 atoms): 457 s on 32 vCPUs (AMD EPYC).", "PBE0-D3(BJ) relaxations and vibrations, in the DFT code (44 atoms): 2,400 s on 16 vCPUs (AMD EPYC).", "single points in four functionals, with PBE0's charges and bond orders, in the DFT code (44 atoms): 985 s on 16 vCPUs (AMD EPYC).", "PBE0-D3(BJ) relaxations and vibrations, in the DFT code (9 atoms): 16 s on 4 vCPUs (AMD EPYC).", "single points in four functionals, with PBE0's charges and bond orders, in the DFT code (9 atoms): 31 s on 4 vCPUs (AMD EPYC).", "PBE0-D3(BJ) single points of the two unrelaxed fragments, in the DFT code (44 atoms): 51 s on 16 vCPUs (AMD EPYC)."]}